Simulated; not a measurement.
{"formula": "Zr2Pd2Zn3", "space_group": "C2/m", "property": "electric field gradients and quadrupole couplings", "method": {"name": "r²SCAN", "program": "our DFT code", "known_error": "In our tests on 74 crystals, 83 quadrupole couplings of various elements lay typically 10% from the measured ones, and within 25% four times in five, though small ones can be far off."}, "notes": ["The gradients are for atoms at rest. Vzz is the tensor's principal value of largest size. A coupling is the size of eQVzz/h, for the isotope's tabulated quadrupole moment Q (Stone, IAEA, INDC(NDS)-0833, 2021). A site's number counts its element's sites in the structure's order.", "The gradient at Pd is what is left of large parts that cancel. In our repeats of gradients over 0.3 × 10²¹ V/m² that passed our other checks, our DFT code's and VASP's sizes differed by over a quarter at 3 of 36 sites of Pd and 12 of 55 of Pt."], "caution": "Some of these results are doubtful; see the notes after them.", "values": {"sites": {"Zr": {"Vzz_1e21_V_per_m2": -2.43, "asymmetry": 0.07, "isotope": "91Zr", "quadrupole_coupling_size_MHz": 10.4, "highest_NQR_line_MHz": 3.1}, "Pd": {"Vzz_1e21_V_per_m2": 5.25, "asymmetry": 0.91, "isotope": "105Pd", "quadrupole_coupling_size_MHz": 83.8, "highest_NQR_line_MHz": 22.5}, "Zn1": {"Vzz_1e21_V_per_m2": 8.26, "asymmetry": 0.28, "Vzz_axis": "at 57° to its shortest bond (to Zn)", "isotope": "67Zn", "quadrupole_coupling_size_MHz": 24.4, "highest_NQR_line_MHz": 7.2}, "Zn2": {"Vzz_1e21_V_per_m2": 2.0, "asymmetry": 0.28, "Vzz_axis": "at 35° to its shortest bond (to Zn)", "isotope": "67Zn", "quadrupole_coupling_size_MHz": 5.91, "highest_NQR_line_MHz": 1.75}}}, "structure": {"cell": {"a": 9.183, "b": 4.313, "c": 6.321, "beta": 110.39}, "sites": [["Zr", "4i", 0.3548, 0, 0.2355], ["Pd", "4i", 0.351, 0, 0.7953], ["Zn", "2a", 0, 0, 0], ["Zn", "4i", 0.1103, 0, 0.4316]], "relaxed_in": "r²SCAN", "starting_structure": "a calculated one from the Alexandria database"}, "ground_state": {"method": "r²SCAN", "program": "our DFT code", "energy_above_hull_meV_per_atom": 19, "magnetic_order": "none"}, "notes_on_the_results": {"notes": ["At Zr and Pd, a coarser mesh of k-points may change the gradient by up to a quarter, or by 0.04 × 10²¹ V/m² where it is small.", "Where the asymmetry is near 1, Vzz's sign and axis say little."]}, "run_times": {"this_property": ["Our DFT code, r²SCAN single point with electric field gradients, 2 runs (7 atoms): 19 s (1,728 k-points) and 30 s (3,520 k-points) on 16 vCPUs (AMD EPYC)."]}}